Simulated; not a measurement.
{"formula": "CuBeGaSe3", "space_group": "Cm", "property": "point defect", "of": {"defect": "Be on Ga's site"}, "method": {"name": "r²SCAN supercell at one k-point, searched from several starting structures in PBEsol, corrected for its size, and set against HSE06's band edges", "program": "VASP 6.6.1, with our DFT code for the band edges and the permittivity, and pydefect 0.10.1 for the correction"}, "notes": ["Charges from +1 to −1 were calculated, in a supercell of 54 atoms whose images lie 11.5 Å apart. There, at one mean-value k-point, away from Γ, VASP relaxed eight defect structures with PBEsol, and then, with r²SCAN, the best at each charge that the defect held. A relaxation stops, often at its first step in the second functional, once it is predicted to gain under 4 meV more in the first or 8 meV in the second, and that gain is counted. One that runs out of steps may have up to 50 meV left. The size correction (after Kumagai and Oba) uses a static permittivity of 9.7 to 10.3 by axis.", "Only the nearest neighbours are listed, so longer bonds may be left out.", "The remaining notes are on the crystal's structure and ground state.", "r²SCAN puts Cu's and Ag's filled d levels too high, so such a compound's gap is typically 0.6 to 1.1 eV too narrow, and can close."], "values": {"host_band_gap_eV": 1.79, "stable_charges": [0, -1], "transition_levels": [{"charges": "0/-1", "above_valence_band_eV": 0.12, "below_conduction_band_eV": 1.67, "kind": "shallow acceptor"}], "formation_energy_with_fermi_level_at_valence_band_top_eV": {"0": 0.35, "-1": 0.47}, "formation_energy_with_fermi_level_in_mid_gap_eV": -0.43, "growth_for_these_energies": {"favours_the_defect": "most", "chemical_potentials_from_elements_at_0_K_eV": {"Be": -1.88, "Ga": -1.82}, "in_equilibrium_with": ["the phases into which the crystal would decompose, in its place", "solid BeSe from the Materials Project", "solid CuGaSe₂ from the Materials Project", "solid Cu₂GaSe₃ from OQMD"]}, "opposite_growth": {"chemical_potentials_from_elements_at_0_K_eV": {"Be": -0.96, "Ga": -0.47}, "in_equilibrium_with": ["the phases into which the crystal would decompose, in its place", "solid BeSe from the Materials Project", "solid GaSe from the Materials Project"], "adds_to_formation_energy_eV": 0.43}}, "structure": {"cell": {"a": 12.736, "b": 3.841, "c": 5.482, "beta": 115.42}, "sites": [["Cu", "2a", 0, 0, 0], ["Be", "2a", 0.3395, 0, 0.3417], ["Ga", "2a", 0.6694, 0, 0.6829], ["Se", "2a", 0.1771, 0, 0.4139], ["Se", "2a", 0.4933, 0, 0.7338], ["Se", "2a", 0.8373, 0, 0.1153]], "relaxed_in": "r²SCAN", "starting_structure": "a calculated one, made by putting other elements into a structure from the Materials Project or the Crystallography Open Database and relaxing it with the learned potential PET-OMat"}, "ground_state": {"method": "r²SCAN", "program": "our DFT code", "energy_above_hull_meV_per_atom": 27, "magnetic_order": "none"}, "notes_on_the_results": {"notes": ["Aligned by the mean electrostatic potential, HSE06's valence-band top lies 0.58 eV below r²SCAN's, and its conduction-band bottom 0.18 eV above r²SCAN's, whose gap is 1.03 eV with the supercell's settings. Unless it is said below, a deep level stays put while those edges move, so its depth changes by that edge's shift.", "The level (0/−1) is shallow: no deeper state of its hole was found by a search that began in PBEsol, and a hydrogen-like model with a calculated band mass of 0.88 free-electron masses binds it by roughly 0.12 eV.", "At a charge of −1, it has 4 Se at 2.22 to 2.31 Å, where Ga had 4 Se at 2.38 to 2.45 Å.", "These energies put the crystal 27 meV per atom above its competing phases of other formulas, which is within the functional's error, so it is taken as level with them, which narrows the chemical potentials' range or fixes them.", "With the Fermi level less than 1.33 eV below the conduction-band bottom its energy is below zero, so it would form until it had pushed the Fermi level back."], "on_the_method": {"known_error": "This sort of defect wasn't checked systematically, but donors' levels deeper than 0.1 eV were 0.4 eV from measured ones on average, and anion vacancies' 0.6 eV; formation energies were 0.5 eV off for Schottky and Frenkel pairs, nearly all in halides, and a like calculation of neutral oxygen vacancies was 0.8 eV off."}}, "run_times": {"this_property": ["Our DFT code, r²SCAN single point (6 atoms, 72 k-points): 5 s on 4 vCPUs (AMD EPYC 9R45).", "Our DFT code, HSE06 single point with band energies (6 atoms, 135 k-points, bands at 4 k-points): 91 s on 16 vCPUs (AMD EPYC).", "Our DFT code, r²SCAN single point with band energies (6 atoms, 144 k-points, bands at 4 k-points): 9 s on 4 vCPUs (AMD EPYC).", "Our DFT code, r²SCAN DFPT Γ-point phonons, permittivity and Born charges with their ground state (6 atoms, 192 k-points, 1,296-point k-mesh for the density and further k-points of its own for the field's response): 2.0 min on 16 vCPUs (AMD EPYC).", "pydefect, finite-size charge corrections, 7 runs: 2 s each on 4 vCPUs (AMD EPYC), summing to 14 s.", "Its runs, timed or not, include those on the perfect crystal, and any on an element, but not those behind its hull of competing phases."]}}